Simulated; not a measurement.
{"formula": "K3AlAs2", "space_group": "P-1", "property": "effective masses", "method": {"name": "r²SCAN+rVV10 without spin–orbit coupling or phonons, as the bare bands' conductivity masses, averaged over each edge's carriers at 300 K", "program": "The DFT code and BoltzTraP2 26.3.1", "known_error": "We have no test on bands as narrow as its holes', whose masses depend strongly on the functional, and whose real carriers often hop as small polarons, while in our tests the electrons' masses of 12 semiconductors were 8% off HSE06's."}, "notes": ["A carrier's mass is the harmonic mean over directions.", "The distance to the next band is the least at one k-point, among the states within 0.1 eV of the edge.", "Values are capped at 50 mₑ. A heavier mass is only rough, and the interpolation's noise can make it far too light."], "caution": "The crystal's structure or ground state is in some doubt; see the notes after the results.", "structure": {"cell": {"a": 8.983, "b": 12.05, "c": 15.443, "alpha": 96.96, "beta": 106.77, "gamma": 108}, "sites": [["K", "2i", 0.0122, 0.2611, 0.317], ["K", "2i", 0.0182, 0.101, 0.6941], ["K", "2i", 0.0698, 0.3923, 0.5897], ["K", "2i", 0.1531, 0.5812, 0.9757], ["K", "2i", 0.1701, 0.0747, 0.1562], ["K", "2i", 0.2157, 0.5809, 0.257], ["K", "2i", 0.3061, 0.8743, 0.9796], ["K", "2i", 0.3323, 0.7443, 0.6179], ["K", "2i", 0.3847, 0.3994, 0.8519], ["K", "2i", 0.3994, 0.8793, 0.4155], ["K", "2i", 0.4198, 0.0698, 0.7543], ["K", "2i", 0.4643, 0.4178, 0.3086], ["Al", "2i", 0.0867, 0.2318, 0.9468], ["Al", "2i", 0.1683, 0.1109, 0.5098], ["Al", "2i", 0.4173, 0.3559, 0.5088], ["Al", "2i", 0.4287, 0.2815, 0.0771], ["As", "2i", 0.1337, 0.9061, 0.54], ["As", "2i", 0.172, 0.7942, 0.1586], ["As", "2i", 0.2269, 0.373, 0.0948], ["As", "2i", 0.2775, 0.1284, 0.9315], ["As", "2i", 0.2852, 0.5112, 0.4614], ["As", "2i", 0.3023, 0.6635, 0.8147], ["As", "2i", 0.3071, 0.1582, 0.3916], ["As", "2i", 0.3661, 0.2797, 0.646]], "relaxed_in": "r²SCAN+rVV10", "starting_structure": "a measured one from the Crystallography Open Database"}, "values": {"electron_mass_mₑ": 0.27, "electron_masses_by_direction_mₑ": {"at 13° from [1−1−1]": 0.26, "at 19° from the normal to the bc plane": 0.27, "at 21° from b": 0.28}, "electron_density_of_states_mass_mₑ": 0.25, "effective_density_of_conduction_states_at_300_K_per_cm3": 3.2e+18, "conduction_bottom_at": "Γ", "distance_to_the_next_conduction_band_eV": 0.63, "hole_mass_mₑ": 4.6, "hole_masses_by_direction_mₑ": {"along [110]": 1.6, "at 18° from [1−10]": 45, "normal to the ab plane": "over 50"}, "hole_density_of_states_mass_mₑ": 6.0, "effective_density_of_valence_states_at_300_K_per_cm3": 3.6e+20, "valence_top_at": "Γ", "distance_to_the_next_valence_band_eV": 0.04}, "ground_state": {"method": "r²SCAN+rVV10", "program": "dft", "energy_above_hull_meV_per_atom": 0, "magnetic_order": "none"}, "notes_on_the_results": {"notes": ["Holes, whose edge lies at Γ: 1.58 mₑ along [110], 44.6 at 18° from [1−10] and 400 normal to the ab plane, with a harmonic mean of 4.57. Their density-of-states mass, with all bands and valleys, is 5.96 mₑ. At the edge's own wavevector, the next band lies 0.14 eV lower. Among the states within 0.1 eV of the edge, that vertical distance falls to about 0.04 eV.", "The remaining notes are on the crystal's structure and ground state.", "At its size, the gap in r²SCAN+rVV10 is typically 20 to 40% too narrow, by our tests, and can be under half the real one."]}, "run_times": {"this_property": ["r²SCAN+rVV10 single point with band energies, 6 runs (48 atoms, 18 k-points): from 31 s (bands at 26 k-points) to 8.8 min (bands at 320 k-points) on 16 vCPUs, summing to 26 min.", "BoltzTraP2, band interpolation and Boltzmann transport (48 atoms, 8 bands, 529 irreducible k-points): 13 s on 4 vCPUs (AMD EPYC).", "Together these used 7.0 vCPU-hours."]}}